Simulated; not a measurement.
{"material": "amorphous Si₇₀Al₁₃Zr₉Y₈ oxynitride with 38% N", "family": "silicate glasses and oxynitrides", "design": {"base": "Si", "second": "Y", "second_percent": 8, "third": "Al", "third_percent": 13, "fourth": "Zr", "fourth_percent": 9, "nitrogen": 38}, "nominal_atomic_percent": {"Al": 5.01, "N": 23.34, "O": 38.08, "Si": 27.0, "Y": 3.09, "Zr": 3.47}, "method": "One cell of this glass, which learned potentials quenched from the melt and DFT then relaxed. One cell's values scatter about the glass's. Springs kept the hot anions from pairing. So fast a quench leaves more disorder than a real glass has, and the composition may really crystallise or unmix. VASP then calculated the cells in r²SCAN+rVV10 at one k-point, without spin. A learned potential proposes how the ions follow a strain or a field, and directions in which it slides are pinned. That can leave one cell's modulus a fifth too high. The moduli are Voigt's averages, an upper bound. Neighbours are counted within 1.32 times the cation's usual distance to its three nearest anions, and their means are over the cations. The mean bond length averages each kind of bond's median. The formation energy is from the elements' crystals and molecules, with no correction. The electrons' responses are plain r²SCAN's. The spectrum is of independent electrons on a finer mesh, with the empty bands raised by HSE06's shift. Tauc's line is fitted where α is 30,000 to 200,000 per cm, and no gap is given where it ends well below the cells' lowest transitions. The index is at 633 nm, from ε∞ in a finite field, with that spectrum's dispersion.", "check_against_measurements": {"summary": "Against measurements on dense films and bulk glasses of oxides and oxynitrides, this method's mean error, and its root-mean-square error in a change, were: density 1% low and 5% (45 cases); Young's modulus 18% low and 21% (29 cases); index 1% high and 3% (34 cases); dielectric constant κ 3% low and 37% (76 cases); Tauc gap 13% low and 23% (31 cases, and 1 with no value). Over amorphous materials of all sorts, they were 1% high and 2% for 50 bond lengths, and 1% high and 13% for 53 coordination numbers. No formation energy or thermal conductivity was compared.", "properties": {"density": {"bar": "met", "least_change_taken_as_resolved": "12%"}, "Young's modulus": {"bar": "missed, with an error in a change of 21% (23% among films), against a bar of 11% and 64% for predicting no change", "least_change_taken_as_resolved": "26%"}, "refractive index": {"bar": "missed, with an error in a change of 4.1% among films, against a bar of 3.5% and 19% for predicting no change", "least_change_taken_as_resolved": "7%"}, "dielectric constant κ": {"bar": "missed, with an error in a change of 37% (45% among films), against a bar of 15% and 90% for predicting no change", "least_change_taken_as_resolved": "45%"}, "Tauc gap": {"bar": "missed, with an error in a change of 23%, against a bar of 9% and 39% for predicting no change", "least_change_taken_as_resolved": "26%"}, "mean bond length": {"bar": "missed, with an error in a change of 2.7% among films, against a bar of 2% and 22% for predicting no change", "least_change_taken_as_resolved": "4%"}, "mean coordination number": {"bar": "missed, with an error in a change of 13% (15% among films), against a bar of 10% and 69% for predicting no change", "least_change_taken_as_resolved": "17%"}}}, "atoms_in_the_cell": {"Al": 5, "N": 22, "O": 37, "Si": 26, "Y": 3, "Zr": 3}, "density_g_per_cm3": 3.219, "youngs_modulus_gpa": 138.35, "mean_coordination": 4.405, "mean_bond_length_angstrom": 1.828, "formation_energy_ev_per_atom": -2.331, "static_dielectric_constant": 8.813, "refractive_index": 1.834, "tauc_gap_ev": 4.154, "bulk_modulus_gpa": 106.91, "shear_modulus_gpa": 53.861, "electronic_dielectric_constant": 3.272, "hse06_gap_between_levels_at_gamma_ev": 3.622, "failures": [], "structure_from_the_learned_potential": {"cubic_cell_side_angstrom": 10.616, "positions_angstrom": {"Al": [[5.731, 3.149, 5.182], [0.617, 1.095, 4.268], [6.216, 10.174, 9.125], [2.866, 5.636, 3.805], [5.525, 6.503, 5.244]], "N": [[1.011, 10.389, 3.092], [5.877, 8.284, 1.194], [3.27, 10.465, 7.771], [4.517, 6.19, 8.036], [6.322, 5.535, 1.907], [9.463, 8.508, 4.897], [2.924, 2.336, 3.389], [8.441, 4.021, 3.563], [6.012, 3.773, 8.594], [9.536, 9.589, 7.475], [8.47, 7.344, 0.973], [9.396, 0.742, 10.112], [7.655, 9.119, 9.591], [0.092, 2.465, 3.208], [0.302, 6.068, 0.21], [3.905, 6.041, 2.322], [5.632, 9.036, 7.788], [2.172, 10.339, 10.455], [7.598, 10.363, 4.968], [4.183, 0.68, 1.601], [5.699, 1.908, 3.847], [2.757, 7.965, 9.201]], "O": [[9.893, 5.492, 5.577], [10.29, 8.793, 10.032], [2.039, 6.777, 6.9], [4.987, 0.152, 5.632], [1.766, 1.676, 5.628], [3.466, 2.152, 9.927], [1.641, 8.999, 5.709], [6.059, 4.834, 4.585], [8.064, 6.373, 3.854], [4.72, 3.295, 1.76], [4.728, 9.924, 10.133], [6.849, 2.631, 6.357], [2.038, 4.335, 4.677], [2.005, 7.153, 4.157], [1.692, 4.324, 1.885], [1.626, 1.773, 1.123], [9.985, 5.991, 8.384], [9.776, 3.952, 1.286], [3.837, 6.163, 5.213], [4.072, 8.395, 5.869], [5.99, 10.087, 2.967], [6.27, 1.185, 8.421], [5.805, 7.509, 3.796], [4.05, 3.056, 5.909], [1.989, 5.253, 8.893], [0.48, 1.379, 8.231], [4.587, 5.106, 10.487], [6.686, 0.327, 0.545], [10.517, 5.838, 2.975], [8.954, 10.128, 1.787], [6.684, 6.862, 6.596], [0.039, 3.579, 9.494], [0.312, 8.253, 1.742], [8.605, 2.573, 8.311], [8.236, 2.0, 1.758], [10.224, 0.457, 5.551], [6.532, 6.733, 9.357]], "Si": [[5.413, 5.194, 9.123], [9.413, 5.382, 4.1], [9.186, 9.705, 9.162], [8.261, 0.65, 0.876], [9.005, 9.949, 5.762], [4.788, 4.848, 1.442], [5.774, 7.376, 7.906], [10.061, 7.523, 0.514], [0.399, 5.192, 9.308], [6.139, 0.345, 4.425], [2.811, 6.581, 8.341], [2.987, 1.097, 0.397], [5.413, 10.096, 1.297], [9.26, 2.997, 2.497], [2.694, 2.907, 4.992], [7.132, 5.088, 3.304], [1.578, 2.774, 2.418], [9.964, 2.157, 9.082], [5.355, 7.011, 2.297], [7.202, 7.831, 0.032], [0.273, 5.087, 1.554], [3.194, 9.502, 9.376], [4.471, 9.704, 6.753], [4.462, 1.975, 2.69], [7.042, 2.619, 7.952], [2.688, 7.54, 5.647]], "Y": [[4.213, 2.132, 8.034], [9.161, 7.056, 6.794], [7.813, 8.653, 3.19]], "Zr": [[0.587, 8.583, 3.833], [1.127, 10.579, 7.028], [0.503, 10.28, 1.111]]}}, "structure_relaxed_by_dft": {"cubic_cell_side_angstrom": 10.595, "positions_angstrom": {"Al": [[5.722, 3.147, 5.161], [0.615, 1.085, 4.261], [6.208, 10.165, 9.123], [2.842, 5.613, 3.781], [5.498, 6.496, 5.23]], "N": [[1.034, 10.359, 3.096], [5.871, 8.265, 1.187], [3.266, 10.436, 7.762], [4.511, 6.177, 8.012], [6.301, 5.521, 1.889], [9.441, 8.485, 4.906], [2.914, 2.324, 3.391], [8.412, 4.008, 3.563], [6.026, 3.772, 8.597], [9.531, 9.586, 7.465], [8.463, 7.32, 0.967], [9.372, 0.746, 10.087], [7.648, 9.093, 9.567], [0.085, 2.449, 3.194], [0.338, 6.069, 0.223], [3.887, 6.027, 2.31], [5.628, 9.029, 7.774], [2.153, 10.313, 10.429], [7.58, 10.345, 4.961], [4.165, 0.668, 1.601], [5.698, 1.909, 3.823], [2.749, 7.939, 9.187]], "O": [[9.859, 5.471, 5.588], [10.278, 8.786, 10.018], [2.019, 6.756, 6.888], [4.966, 0.146, 5.604], [1.764, 1.663, 5.621], [3.461, 2.146, 9.902], [1.65, 8.974, 5.703], [6.033, 4.827, 4.564], [8.044, 6.365, 3.843], [4.676, 3.285, 1.741], [4.712, 9.893, 10.116], [6.838, 2.641, 6.337], [2.011, 4.32, 4.67], [2.009, 7.139, 4.139], [1.697, 4.318, 1.895], [1.619, 1.769, 1.119], [9.961, 5.994, 8.402], [9.755, 3.962, 1.292], [3.814, 6.128, 5.201], [4.08, 8.353, 5.861], [5.978, 10.064, 2.953], [6.271, 1.184, 8.4], [5.782, 7.497, 3.782], [4.05, 3.057, 5.888], [1.991, 5.224, 8.869], [0.505, 1.381, 8.226], [4.565, 5.104, 10.452], [6.668, 0.323, 0.517], [10.495, 5.832, 2.99], [8.929, 10.125, 1.784], [6.666, 6.847, 6.568], [0.043, 3.576, 9.495], [0.305, 8.245, 1.753], [8.609, 2.565, 8.27], [8.2, 2.016, 1.736], [10.204, 0.454, 5.536], [6.525, 6.712, 9.331]], "Si": [[5.419, 5.198, 9.105], [9.384, 5.364, 4.106], [9.171, 9.69, 9.143], [8.239, 0.664, 0.861], [8.987, 9.93, 5.761], [4.763, 4.836, 1.426], [5.757, 7.373, 7.874], [10.052, 7.509, 0.513], [0.408, 5.185, 9.305], [6.126, 0.348, 4.408], [2.804, 6.558, 8.323], [2.975, 1.087, 0.39], [5.396, 10.074, 1.288], [9.236, 2.995, 2.492], [2.685, 2.9, 4.988], [7.11, 5.078, 3.287], [1.573, 2.766, 2.417], [9.956, 2.157, 9.066], [5.332, 6.998, 2.286], [7.196, 7.808, 0.029], [0.281, 5.09, 1.564], [3.183, 9.478, 9.36], [4.462, 9.682, 6.735], [4.449, 1.967, 2.684], [7.04, 2.619, 7.933], [2.688, 7.504, 5.634]], "Y": [[4.208, 2.148, 8.021], [9.127, 7.028, 6.799], [7.798, 8.637, 3.182]], "Zr": [[0.588, 8.555, 3.839], [1.135, 10.562, 7.015], [0.501, 10.263, 1.126]]}}, "run_times": ["melt and quench on the learned potential PET-MAD-S 1.6, 6 runs (96 to 104 atoms): 4,380 to 7,836 s each on 4 vCPUs (AMD EPYC).", "r²SCAN+rVV10 relaxation in VASP, 6 runs (96 to 104 atoms): 225 to 568 s each on 16 vCPUs (AMD EPYC, Intel Xeon).", "r²SCAN response to a field in VASP, 4 runs (96 to 101 atoms): 762 to 1,290 s each on 16 vCPUs (AMD EPYC, Intel Xeon).", "r²SCAN+rVV10 force constants in VASP, 4 runs (96 to 101 atoms): 482 to 624 s each on 16 vCPUs (AMD EPYC, Intel Xeon).", "r²SCAN+rVV10 elastic constants in VASP, 6 runs (96 to 104 atoms): 683 to 1,411 s each on 16 vCPUs (AMD EPYC, Intel Xeon).", "HSE06 levels in VASP, 4 runs (96 to 101 atoms): 118 to 177 s each on 16 vCPUs (AMD EPYC).", "r²SCAN optical spectrum in VASP, 4 runs (96 to 101 atoms): 327 to 617 s each on 16 vCPUs (AMD EPYC, Intel Xeon)."]}